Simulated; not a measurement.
{"formula": "GaAlN2", "space_group": "P3m1", "property": "point defect", "of": {"defect": "Pm on Ga's site"}, "method": {"name": "HSE06 supercell at one k-point, with the atoms held where r²SCAN left them after a search in PBEsol, and corrected for its size, with the 4f electrons of Pm held in the core, as many as Pm³⁺ has", "program": "VASP 6.6.1, with our DFT code for the band gap and the permittivities, and pydefect 0.10.1 for the correction", "known_error": "This sort of defect wasn't checked systematically, but donors' levels deeper than 0.1 eV were 0.3 eV from measured ones on average, and anion vacancies' 0.5 eV; any level at which the 4f shell of Pm gains or loses an electron is missing, and so is any charge that needs one; it binds localised holes less deeply than our study in r²SCAN, by up to 2 eV in the widest gaps."}, "notes": ["Charges from +2 to −2 were calculated, in a supercell of 64 atoms whose images lie 9.8 Å apart. There, at one mean-value k-point, away from Γ, VASP relaxed 15 defect structures with PBEsol, and then, with r²SCAN, the best at each charge that the defect held. A relaxation stops, often at its first step in the second functional, once it is predicted to gain under 4 meV more in the first or 8 meV in the second, and that gain is counted. One that runs out of steps may have up to 50 meV left. The size correction (after Kumagai and Oba) uses a static permittivity of 8.6 to 9.7 by axis.", "An electron that might trap itself beside it wasn't sought.", "The remaining notes are on the crystal's structure and ground state.", "The gap in r²SCAN is typically 20 to 30% too narrow, by our tests."], "caution": "Some of these results are doubtful; see the notes after them.", "values": {"stable_charges": null, "transition_levels": null}, "structure": {"cell": {"a": 3.143, "c": 5.093}, "sites": [["Ga", "1a", 0, 0, 0], ["Al", "1b", "1/3", "2/3", 0.498], ["N", "1a", 0, 0, 0.3851], ["N", "1b", "1/3", "2/3", 0.8698]], "relaxed_in": "r²SCAN", "starting_structure": "a calculated one from the Materials Project"}, "ground_state": {"method": "r²SCAN", "program": "our DFT code", "energy_above_hull_meV_per_atom": 8, "magnetic_order": "none"}, "notes_on_the_results": {"notes": ["VASP then ran HSE06 on three of the defect's structures and on the perfect cell, with the atoms held. Those are the states that were stable in r²SCAN or might become so, and the hybrid hasn't tested any other charge. The valence-band top is the perfect cell's highest level, moved by r²SCAN's step from its k-point to the true top, and the gap of 4.2 eV is HSE06's by our DFT code.", "Its levels in HSE06 aren't settled, since the study in r²SCAN, with self-interaction taken out, traps a hole on it, and the hybrid binds it less than that study does, and by under 0.6 eV if at all, on a structure from that study.", "Counting from the valence-band top, the study from r²SCAN's energies, in the same gap, has (+1/0) at 0.30 eV. That study's energy at a charge of +1 isn't plain r²SCAN's, whose self-interaction tends to spread a carrier. The trapped hole's energy is taken from its orbital, as calculated in the same structure without that carrier.", "These further numbers aren't settled. By HSE06's own states, at +1 and 0, (+1/0) lies 0.08 eV above the valence-band top."]}, "run_times": {"this_property": ["Our DFT code, r²SCAN single point (4 atoms, 243 k-points): 3 s on 4 vCPUs (AMD EPYC 9R45).", "Our DFT code, HSE06 single point (4 atoms, 144 k-points): 5 s on 16 vCPUs (AMD EPYC).", "Our DFT code, r²SCAN single point with band energies (4 atoms, 450 k-points, bands at 4 k-points): 4 s on 4 vCPUs (AMD EPYC).", "Our DFT code, r²SCAN DFPT Γ-point phonons, permittivity and Born charges with their ground state (4 atoms, 243 k-points, further k-points of its own for the field's response): 25 s on 4 vCPUs (Intel Xeon Platinum 8259CL).", "pydefect, finite-size charge corrections, 21 runs: 2 to 3 s each on 4 vCPUs (Intel Xeon), summing to 45 s.", "Its runs, timed or not, include those on the perfect crystal, and the semilocal search for the defect's structures."]}}